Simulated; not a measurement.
{"formula": "Sr3Pt5Al6", "space_group": "Pmmn", "property": "relaxed structure and formation energy", "method": {"name": "r²SCAN", "program": "our DFT code", "known_error": "On alloys and other crystals with few anions or none in our tests, it missed measured formation enthalpies by 0.05 eV per atom and volumes by 1.5% on average. Its competing phases and elements may have used any of our builds. Put on one zero, their energies agreed within 0.13 meV per atom in nine of ten, but about one magnetic run in fifty ended in another state."}, "notes": ["A learned potential took the relaxation's first steps, and DFT finished it. No distortion of lower symmetry was looked for, except any that an order of spins or orbitals brings, so the crystal may be unstable against one.", "The values with spin–orbit coupling rest on a further run, with no atom moved. All the others leave it out. In our tests on six compounds, our DFT code and VASP differed by 0.01 eV per atom on average in the coupling's effect on the formation energy.", "The hull is built from a list of measured and predicted phases of these elements, in the same method. Most of those were relaxed by a learned potential and then loosely by DFT, which in a few left the potential's cell as it was.", "In our tests the cohesive energies of 22 transition metals missed by 0.4 eV per atom on average, and a compound carries its elements' errors in proportion.", "The states at the Fermi level are averaged over about 0.1 eV.", "A label such as Sr1 counts that element's sites, in the structure's order.", "The formation energy is relative to fcc Sr (ferromagnetic in r²SCAN, unlike the real metal; the moments lower that metal by about 8 meV per Sr atom), fcc Pt and fcc Al.", "Our list of phases has no other structure of this formula, so none was compared."], "values": {"formation_energy_eV_per_atom": -0.962, "energy_above_hull_meV_per_atom": 57, "cohesive_energy_eV_per_atom": 4.91, "band_gap_eV": 0.0, "states_at_fermi_level_per_eV_per_atom": 0.48, "unenhanced_sommerfeld_coefficient_mJ_per_K2_per_mol_of_atoms": 1.12, "density_g_per_cm3": 8.05, "volume_Å3_per_atom": 20.62, "magnetic_order": "none", "formation_energy_with_spin_orbit_eV_per_atom": -0.943, "band_gap_with_spin_orbit_eV": 0.0, "states_at_fermi_level_with_spin_orbit_per_eV_per_atom": 0.48, "dimensions_of_bonding": 3, "is_polar": false, "nearest_neighbours_Å": {"Pt–Al": 2.47, "Sr–Pt": 3.13}, "neighbours": {"Sr1": "6 Pt (2 at 3.13 and 4 at 3.31 Å) and 10 Al at 3.30 to 3.70 Å", "Sr2": "6 Pt (2 at 3.23, 2 at 3.29 and 2 at 3.31 Å) and 8 Al at 3.26 to 3.61 Å", "Pt1": "4 Al (2 at 2.47 and 2 at 2.51 Å) and 4 Sr at 3.31 Å", "Pt2": "5 Al (1 at 2.53, 2 at 2.54 and 2 at 2.61 Å), 1 Pt at 2.89 Å and 3 Sr (1 at 3.13 and 2 at 3.29 Å)", "Pt3": "5 Al (4 at 2.54 to 2.59 and 1 at 2.96 Å) and 4 Sr (2 at 3.23 and 2 at 3.31 Å)", "Al1": "4 Pt at 2.54 Å, 2 Al at 2.74 Å and 4 Sr (2 at 3.26 and 2 at 3.41 Å)", "Al2 and Al3": "4 Pt at 2.47 to 2.59 Å, 4 Al at 2.90 to 3.06 Å and 4 Sr at 3.30 to 3.53 Å", "Al4": "4 Pt (1 at 2.53, 2 at 2.61 and 1 at 2.96 Å), 3 Al (1 at 2.74 and 2 at 3.04 Å) and 5 Sr (2 at 3.36, 1 at 3.61 and 2 at 3.70 Å)"}, "lowest_mixture_of_other_formulas": [{"formula": "SrPt2Al2", "space_group": "I4/mmm", "share_of_atoms": 0.714, "formation_energy_eV_per_atom": -1.071, "structure_is_from": "OQMD"}, {"formula": "SrPtAl2", "space_group": "Cmcm", "share_of_atoms": 0.286, "formation_energy_eV_per_atom": -0.888, "structure_is_by_analogy": true}], "energy_above_that_mixture_meV_per_atom": 57}, "structure": {"origin_choice": 2, "cell": {"a": 4.187, "b": 12.876, "c": 10.711}, "sites": [["Sr", "2a", 0.25, 0.25, 0.2388], ["Sr", "4e", 0.25, 0.594, 0.2516], ["Pt", "2a", 0.25, 0.25, 0.5992], ["Pt", "4e", 0.25, 0.1379, 0.9795], ["Pt", "4e", 0.25, 0.5762, 0.6442], ["Al", "2b", 0.25, 0.75, 0.0119], ["Al", "2b", 0.25, 0.75, 0.5225], ["Al", "4e", 0.25, 0.0775, 0.4904], ["Al", "4e", 0.25, 0.5522, 0.9187]], "relaxed_in": "r²SCAN", "before_relaxation": {"source": "a calculated one from the Alexandria database", "space_group": "Pmmn", "origin_choice": 2, "cell": {"a": 4.212, "b": 13.066, "c": 10.606}, "sites": [["Sr", "2a", 0.25, 0.25, 0.239], ["Sr", "4e", 0.25, 0.5938, 0.2519], ["Pt", "2a", 0.25, 0.25, 0.6012], ["Pt", "4e", 0.25, 0.1369, 0.9789], ["Pt", "4e", 0.25, 0.5768, 0.6461], ["Al", "2b", 0.25, 0.75, 0.0118], ["Al", "2b", 0.25, 0.75, 0.5237], ["Al", "4e", 0.25, 0.0778, 0.4924], ["Al", "4e", 0.25, 0.5526, 0.9169]]}}, "notes_on_the_results": {"notes": ["No lower state came from starting with parallel spins."]}, "run_times": {"relaxation_and_ground_state": ["The learned potential PET-MAD, first guess at the structure, which DFT may not use (28 atoms): 12 s on 4 vCPUs (AMD EPYC).", "Our DFT code, r²SCAN single point (28 atoms, 20 k-points, spin-polarised): 68 s on 4 vCPUs (Intel Xeon).", "Our DFT code, r²SCAN single point, 4 runs (28 atoms): from 14 s (72 k-points, light settings) to 45 s (72 k-points, spin-polarised, light settings) on 16 vCPUs (Intel Xeon), summing to 2.4 min.", "Our DFT code, r²SCAN relaxation, 2 runs (28 atoms, 5 steps): 55 s (72 k-points) and 88 s (162 k-points) on 16 vCPUs (Intel Xeon).", "Our DFT code, r²SCAN single point with band energies (28 atoms, 84 k-points, bands at 114 k-points): 49 s on 16 vCPUs (Intel Xeon).", "Our DFT code, r²SCAN single point with density of states (28 atoms, 63 k-points, 504-point k-mesh for the density of states): 32 s on 16 vCPUs (Intel Xeon).", "Our DFT code, r²SCAN+SOC single point with density of states (28 atoms, 63 k-points, 504-point k-mesh for the density of states): 3.5 min on 16 vCPUs (Intel Xeon).", "Together these used 2.7 vCPU-hours."]}}